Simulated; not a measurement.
{"formula": "HfPd6Bi", "space_group": "P4/mmm", "property": "Bader charges", "method": {"name": "r²SCAN, with Bader's analysis of the density", "program": "our DFT code", "known_error": "In our tests on over 100 crystals, our DFT code's and VASP's mean charges of an element differed by 0.01 e in the median, and by about 0.3 e at most, in perchlorates, where our DFT code's match a calculation with all the electrons."}, "notes": ["Sites are numbered by element in the order of the structure's list, and are given only where an element's atoms differ by 0.05 e or more.", "A Bader charge is not an oxidation state: in a salt it's usually smaller, and in an alloy it also counts how the atoms share the space.", "Our own script averages the atoms' charges, and gives any maximum of the density on a bond between two like atoms of a non-metal or metalloid to those atoms.", "Electrons between the atoms, as in an electride, count as an atom's unless the density has a maximum there.", "The values leave out spin–orbit coupling."], "values": {"mean_charges_e": {"Hf": 1.87, "Pd": -0.41, "Bi": 0.58}, "charges_of_unlike_sites_e": {"Pd1": -0.51, "Pd2": -0.27, "Pd3": -0.42}, "mean_basin_volumes_Å3": {"Hf": 12.3, "Pd": 16.8, "Bi": 19.2}}, "structure": {"cell": {"a": 4.034, "c": 8.121}, "sites": [["Hf", "1a", 0, 0, 0], ["Pd", "1c", 0.5, 0.5, 0], ["Pd", "1d", 0.5, 0.5, 0.5], ["Pd", "4i", 0, 0.5, 0.2368], ["Bi", "1b", 0, 0, 0.5]], "relaxed_in": "r²SCAN", "starting_structure": "a calculated one from the Alexandria database"}, "ground_state": {"method": "r²SCAN", "program": "our DFT code", "energy_above_hull_meV_per_atom": 12, "magnetic_order": "none"}, "run_times": {"this_property": ["Our DFT code, r²SCAN single point with Bader charges (8 atoms, 648 k-points): 22 s on 4 vCPUs (AMD EPYC)."]}}